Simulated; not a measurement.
{"material": "amorphous SiO₂/largely crystalline HfO₂ with an oxide layer of 75% Ge and 25% Ca", "family": "dipole layers between amorphous silica and largely crystalline hafnia", "design": {"dopant": "Ge", "codopant": "Ca", "share": 25}, "added_cations_1e14_per_cm2": {"Ca": 1.81, "Ge": 5.44}, "method": "Learned potentials made this structure. NEP89 quenched the two films, and PET-MAD relaxed them, and then, with every mass set to 25 u, melted the middle of the stack at 5000 K, held it at 3200 K for 4.5 ps, cooled it to 1400 K in 9 ps and then to 100 K, and relaxed it. r²SCAN at 500 eV (PAW, Γ point, dipole correction) then relaxed it for up to 12 steps, towards 0.12 eV/Å. Atoms tagged 0 stayed where the potentials put them, and those tagged 2 moved as one body. The undoped stacks' and crystalline oxides' values were calculated beforehand in the DFT code, with the same PAW files. A threshold shift is the vacuum step of a blank, which is the same stack with a layer of HfO₂, less this stack's.", "check_against_measurements": "This method missed its check: for six elements, differences between mean shifts were 0.32 V off, where 0.25 was allowed and predicting no change gives 0.44. That supports a large change's direction, and not its size. The other quantities are unchecked. No measured shift was compared for Ca. No measured shift was compared for Ge.", "limits": "There is no silicon channel, gate metal or fixed charge, and the layer was put at the interface by hand. The potentials have no explicit long-range electrostatics. PET-MAD's energies favour large dipoles more than r²SCAN's do, so it probably exaggerates differences between layers. The slab's free faces can set its gap. The melt's height is fixed by an assumed volume for each oxide, which the added thickness mostly repeats.", "note": "This is one small glass. Its step scatters from glass to glass by 0.6 to 1.2 V, depending on the layer, so only the mean of many is a prediction. A state's shares are as the DFT code divides it among the atoms, and another division would give other shares.", "zero_of_the_shifts": "The blank only adds HfO₂ to HfO₂, which should shift nothing, yet its vacuum step lies 0.26 ± 0.05 V from that of the stack with no layer, for an unknown cause. So the zero of these shifts is unsure by about that much, and those from the blank were mostly more negative than the measured ones. This layer's mean shift is negative from the blank and positive from the stack with no layer, so the calculation doesn't show which way it moves a threshold.", "threshold_shift_of_all_cells_V": {"mean": -0.26, "standard_error": 0.087, "cells": 128, "mean_from_the_stack_with_no_layer": 0.005}, "r2SCAN": {"vacuum_step_hafnia_less_silica_eV": -0.308, "slab_gap_eV": 3.989, "highest_filled_state_shares": {"O": 0.95, "Si": 0.0, "Hf": 0.05, "Ge": 0.0, "Ca": 0.0}, "lowest_empty_state_shares": {"O": 0.61, "Si": 0.08, "Hf": 0.06, "Ge": 0.21, "Ca": 0.03}, "threshold_shift_V": -1.382, "largest_force_left_eV_per_angstrom": 0.107, "dopants": {"Ca": {"effective_coordination_number": 3.97, "oxygen_bond_angstrom": 2.262, "share_of_its_oxygens_on_Si": 0.67, "share_of_its_oxygens_on_Hf": 0.33}, "Ge": {"effective_coordination_number": 4.2, "oxygen_bond_angstrom": 1.78, "share_of_its_oxygens_on_Si": 0.39, "share_of_its_oxygens_on_Hf": 0.52}}, "Si_O_Si_bridges": 43, "oxygens_on_one_Si": 11, "O_O_bonds": 0}, "structure_from_the_learned_potentials": {"cell_angstrom": [10.5, 10.5, 29.0], "elements": "O O O O O O O O O Si O O Si Si O Si Si Si O O O O O O O Si O O O O O Si O O O O O O O O O O Si Si Si O Si O O O Si O O O Si Si O O Si Si Si O Si O Si Si O O Si O Si Si O Hf O O O O O O O Hf Hf O O O Hf Hf O Hf O O O Hf Hf O Hf O O O Hf O O O O O O Hf O O O O Hf O O Hf O Hf Hf O O O O Hf O Hf O O O O O Hf O Hf Hf O Hf Hf O Hf O Hf O O O O O Ge Ca O Ge O O O O Ge Ge O O Ge Ge O O O O Ca", "tags": "1001000100101011101011011101100011011110001100100000001011101111101100002221211212211121211222111111121212112122211111221221121112222212212221221111111111111111111111", "positions_angstrom": [[0.938, 2.563, 12.528], [7.977, 2.748, 6.933], [0.426, 9.484, 7.515], [2.1, 9.957, 10.045], [2.584, 2.646, 5.806], [4.185, 0.449, 6.267], [9.515, 9.741, 5.329], [10.367, 4.979, 13.15], [2.039, 4.202, 7.832], [7.746, 1.691, 8.129], [9.703, 10.369, 13.808], [6.371, 1.012, 7.672], [2.651, 0.89, 9.455], [0.568, 9.525, 5.889], [8.049, 9.532, 16.002], [5.31, 5.152, 9.789], [9.787, 6.616, 13.296], [9.56, 9.828, 8.303], [6.565, 0.017, 10.342], [1.297, 8.131, 5.392], [8.814, 6.299, 10.004], [4.27, 0.872, 9.536], [8.597, 4.931, 5.692], [7.591, 8.112, 11.446], [7.602, 2.248, 9.661], [2.342, 1.889, 12.056], [0.085, 3.268, 6.304], [5.904, 6.982, 13.432], [5.989, 6.186, 10.884], [8.351, 9.051, 7.548], [9.152, 0.88, 8.133], [5.559, 10.349, 6.925], [3.548, 2.743, 12.687], [8.19, 5.964, 12.731], [2.138, 6.81, 7.567], [2.143, 2.074, 10.439], [9.522, 9.059, 9.776], [0.34, 9.196, 16.144], [0.744, 7.099, 14.139], [9.245, 4.48, 8.275], [2.243, 1.184, 7.958], [7.773, 6.522, 7.643], [6.908, 6.764, 12.124], [2.9, 9.48, 11.414], [9.147, 3.828, 6.767], [1.614, 5.299, 5.509], [4.959, 3.357, 12.198], [8.038, 7.598, 5.306], [1.598, 0.23, 5.556], [6.657, 4.666, 8.902], [1.607, 3.85, 6.313], [4.051, 5.562, 8.825], [10.165, 6.702, 6.672], [6.602, 9.758, 5.785], [7.122, 1.411, 10.987], [1.216, 6.734, 6.232], [5.342, 4.424, 13.367], [2.451, 8.2, 12.244], [5.163, 10.013, 9.685], [2.69, 1.112, 6.388], [5.002, 5.786, 14.219], [1.651, 5.67, 9.94], [9.031, 7.826, 10.723], [4.407, 9.143, 10.836], [8.634, 1.083, 13.552], [8.066, 5.465, 8.823], [4.722, 3.985, 10.73], [8.415, 1.175, 11.933], [8.619, 6.443, 6.27], [5.19, 9.317, 8.157], [2.451, 5.576, 8.58], [8.099, 9.102, 5.936], [5.532, 3.895, 21.877], [4.062, 7.396, 23.264], [2.766, 2.149, 23.639], [6.862, 5.715, 19.953], [5.208, 9.145, 23.69], [10.013, 3.668, 18.195], [1.666, 5.593, 20.082], [8.061, 3.897, 21.687], [7.223, 0.736, 14.251], [6.648, 5.645, 22.168], [1.398, 2.148, 22.164], [1.328, 3.517, 15.193], [7.147, 0.28, 18.03], [4.212, 9.184, 19.918], [1.399, 9.147, 22.162], [0.461, 5.602, 18.452], [10.46, 2.145, 23.691], [3.048, 0.382, 19.472], [5.506, 5.796, 15.766], [2.767, 9.15, 23.637], [2.765, 5.652, 23.638], [4.062, 0.395, 23.267], [8.303, 3.867, 19.599], [1.564, 2.196, 20.045], [3.072, 3.911, 19.534], [6.182, 1.929, 16.355], [10.158, 0.48, 18.313], [6.953, 3.995, 18.098], [5.646, 9.152, 18.468], [2.812, 7.397, 21.68], [3.076, 8.82, 14.924], [5.207, 5.645, 23.689], [9.447, 9.014, 19.613], [8.016, 5.648, 23.643], [6.926, 2.139, 20.002], [5.746, 2.191, 18.318], [0.282, 3.898, 21.878], [6.951, 9.084, 20.017], [0.283, 7.398, 21.876], [10.46, 9.147, 23.69], [9.313, 7.397, 23.27], [9.426, 5.582, 19.833], [9.396, 2.114, 19.965], [5.654, 5.654, 18.113], [1.811, 1.771, 17.723], [0.485, 8.926, 18.128], [4.061, 3.895, 23.268], [8.062, 0.397, 21.685], [6.973, 7.343, 17.891], [8.018, 2.149, 23.644], [8.063, 7.396, 21.685], [2.732, 2.913, 16.461], [4.526, 7.478, 18.049], [6.649, 2.147, 22.169], [1.663, 9.215, 19.949], [5.401, 9.594, 16.166], [4.64, 0.444, 18.193], [2.812, 0.398, 21.681], [5.534, 0.397, 21.877], [9.314, 0.396, 23.268], [0.283, 0.397, 21.873], [1.397, 5.649, 22.164], [3.103, 7.437, 19.544], [5.208, 2.146, 23.694], [6.65, 9.147, 22.167], [8.45, 0.292, 19.597], [5.536, 7.396, 21.876], [9.312, 3.896, 23.271], [8.017, 9.15, 23.642], [8.306, 7.301, 19.485], [2.809, 3.897, 21.683], [10.459, 5.647, 23.692], [4.218, 5.564, 19.586], [6.075, 2.212, 11.929], [1.998, 4.379, 17.831], [6.804, 0.375, 15.976], [6.883, 7.616, 15.568], [4.13, 2.209, 19.775], [3.5, 10.02, 16.134], [9.739, 7.189, 17.914], [4.372, 3.676, 17.654], [3.428, 6.166, 14.055], [3.386, 1.183, 15.632], [0.289, 2.105, 18.738], [0.213, 3.413, 13.901], [10.117, 7.413, 11.858], [1.713, 7.241, 18.126], [9.534, 9.165, 15.071], [2.383, 7.589, 13.895], [2.559, 9.727, 17.62], [9.244, 2.494, 14.146], [2.711, 0.329, 12.354], [8.921, 7.608, 14.405], [0.093, 4.655, 10.783]]}, "structure_after_r2SCAN": {"cell_angstrom": [10.5, 10.5, 29.0], "elements": "O O O O O O O O O Si O O Si Si O Si Si Si O O O O O O O Si O O O O O Si O O O O O O O O O O Si Si Si O Si O O O Si O O O Si Si O O Si Si Si O Si O Si Si O O Si O Si Si O Hf O O O O O O O Hf Hf O O O Hf Hf O Hf O O O Hf Hf O Hf O O O Hf O O O O O O Hf O O O O Hf O O Hf O Hf Hf O O O O Hf O Hf O O O O O Hf O Hf Hf O Hf Hf O Hf O Hf O O O O O Ge Ca O Ge O O O O Ge Ge O O Ge Ge O O O O Ca", "tags": "1001000100101011101011011101100011011110001100100000001011101111101100002221211212211121211222111111121212112122211111221221121112222212212221221111111111111111111111", "positions_angstrom": [[0.838, 2.386, 12.466], [7.977, 2.748, 6.933], [0.426, 9.484, 7.515], [2.109, 9.87, 9.953], [2.584, 2.646, 5.806], [4.185, 0.449, 6.267], [9.515, 9.741, 5.329], [10.245, 4.824, 12.946], [2.039, 4.202, 7.832], [7.746, 1.691, 8.129], [9.65, 10.263, 13.622], [6.371, 1.012, 7.672], [2.646, 0.827, 9.438], [0.568, 9.525, 5.889], [7.988, 9.395, 15.823], [5.294, 5.115, 9.764], [9.741, 6.485, 13.167], [9.56, 9.828, 8.303], [6.572, -0.032, 10.291], [1.297, 8.131, 5.392], [8.834, 6.298, 9.966], [4.26, 0.834, 9.551], [8.597, 4.931, 5.692], [7.562, 8.082, 11.394], [7.564, 2.255, 9.64], [2.268, 1.771, 12.021], [0.085, 3.268, 6.304], [5.852, 6.906, 13.336], [5.934, 6.18, 10.823], [8.351, 9.051, 7.548], [9.152, 0.88, 8.133], [5.559, 10.349, 6.925], [3.476, 2.659, 12.606], [8.132, 5.873, 12.588], [2.138, 6.81, 7.567], [2.081, 1.99, 10.406], [9.516, 9.063, 9.767], [0.306, 9.051, 15.879], [0.709, 6.839, 14.022], [9.245, 4.48, 8.275], [2.243, 1.184, 7.958], [7.773, 6.522, 7.643], [6.87, 6.727, 12.044], [2.857, 9.373, 11.344], [9.147, 3.828, 6.767], [1.614, 5.299, 5.509], [4.895, 3.255, 12.117], [8.038, 7.598, 5.306], [1.598, 0.23, 5.556], [6.657, 4.666, 8.902], [1.607, 3.85, 6.313], [4.051, 5.562, 8.825], [10.165, 6.702, 6.672], [6.602, 9.758, 5.785], [7.09, 1.371, 10.936], [1.216, 6.734, 6.232], [5.324, 4.327, 13.25], [2.361, 8.066, 12.091], [5.151, 9.972, 9.69], [2.69, 1.112, 6.388], [4.933, 5.686, 14.066], [1.643, 5.648, 9.933], [9.02, 7.815, 10.694], [4.398, 9.085, 10.822], [8.575, 0.977, 13.438], [8.066, 5.465, 8.823], [4.707, 3.913, 10.655], [8.411, 1.172, 11.83], [8.619, 6.443, 6.27], [5.19, 9.317, 8.157], [2.451, 5.576, 8.58], [8.099, 9.102, 5.936], [5.343, 3.717, 21.583], [3.874, 7.218, 22.971], [2.578, 1.97, 23.346], [6.696, 5.54, 19.674], [5.02, 8.967, 23.396], [9.831, 3.482, 17.89], [1.476, 5.413, 19.791], [7.873, 3.719, 21.393], [7.157, 0.564, 14.065], [6.46, 5.467, 21.874], [1.209, 1.97, 21.871], [1.223, 3.478, 15.02], [6.976, 0.142, 17.749], [4.039, 9.026, 19.643], [1.21, 8.969, 21.868], [0.291, 5.423, 18.155], [10.271, 1.967, 23.397], [2.87, 0.219, 19.187], [5.406, 5.679, 15.609], [2.579, 8.972, 23.343], [2.577, 5.473, 23.345], [3.873, 0.217, 22.973], [8.145, 3.684, 19.315], [1.384, 2.016, 19.751], [2.894, 3.746, 19.275], [5.987, 1.764, 16.072], [9.978, 0.306, 18.014], [6.782, 3.816, 17.829], [5.466, 8.981, 18.209], [2.624, 7.219, 21.386], [3.039, 8.653, 14.702], [5.018, 5.466, 23.396], [9.282, 8.848, 19.342], [7.828, 5.47, 23.35], [6.763, 1.95, 19.71], [5.577, 2.033, 18.041], [0.093, 3.72, 21.584], [6.785, 8.93, 19.731], [0.094, 7.22, 21.583], [10.272, 8.969, 23.396], [9.124, 7.219, 22.976], [9.256, 5.404, 19.525], [9.238, 1.941, 19.687], [5.489, 5.487, 17.879], [1.648, 1.582, 17.433], [0.322, 8.746, 17.864], [3.872, 3.716, 22.974], [7.874, 0.219, 21.392], [6.807, 7.192, 17.658], [7.83, 1.971, 23.351], [7.875, 7.218, 21.392], [2.61, 2.739, 16.218], [4.356, 7.31, 17.788], [6.461, 1.969, 21.876], [1.486, 9.043, 19.656], [5.304, 9.422, 15.923], [4.454, 0.28, 17.884], [2.623, 0.219, 21.387], [5.345, 0.219, 21.584], [9.126, 0.217, 22.975], [0.095, 0.219, 21.58], [1.209, 5.47, 21.87], [2.93, 7.274, 19.26], [5.02, 1.968, 23.401], [6.461, 8.968, 21.873], [8.287, 0.131, 19.323], [5.347, 7.218, 21.583], [9.123, 3.718, 22.978], [7.829, 8.971, 23.349], [8.15, 7.138, 19.218], [2.621, 3.719, 21.39], [10.271, 5.469, 23.398], [4.037, 5.398, 19.319], [6.001, 2.106, 11.867], [1.826, 4.18, 17.582], [6.687, 0.214, 15.781], [6.851, 7.471, 15.422], [3.96, 2.039, 19.485], [3.4, 9.875, 15.917], [9.566, 7.034, 17.619], [4.208, 3.515, 17.381], [3.37, 6.015, 13.826], [3.226, 1.01, 15.352], [0.121, 1.928, 18.433], [0.083, 3.3, 13.775], [10.096, 7.386, 11.812], [1.545, 7.054, 17.845], [9.452, 9.057, 14.875], [2.302, 7.423, 13.732], [2.429, 9.527, 17.373], [9.144, 2.372, 14.1], [2.641, 0.212, 12.286], [8.881, 7.475, 14.257], [0.108, 4.49, 10.637]]}, "run_times": ["melt and quench of 2 cells with the learned potential PET-MAD, 64 runs (166 atoms): 2,285 to 4,811 s each on 4 vCPUs (AMD EPYC, Intel Xeon).", "r²SCAN relaxation, 128 runs (166 atoms): 95 to 694 s each on 16 vCPUs (AMD EPYC, Intel Xeon).", "HSE06 single point, 4 runs (166 atoms): 393 to 558 s each on 16 vCPUs (AMD EPYC)."]}